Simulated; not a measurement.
{"formula": "SrSc2O4", "space_group": "Pnma", "property": "Seebeck coefficient against doping and temperature", "of": {"carriers": "electrons"}, "method": {"name": "Boltzmann equation at a constant relaxation time, on HSE06's bands with spin–orbit coupling, as our own script fitted them to its levels and r²SCAN's", "program": "Our DFT code and BoltzTraP2 26.3.1", "known_error": "In our only tests with gaps over 1 eV in r²SCAN, on three oxides and TiCoSb, whose gaps reach 2.2 eV, it fell short of all 14 measured coefficients, typically by a third. Our checks add no k-points between the lines that a note describes, so a value can occasionally be off by several times what they show, above all where many bands cross near an edge, as in a supercell."}, "notes": ["Each mass is that of one parabolic band with as many electrons and the same conductivity or Seebeck coefficient.", "The values without an axis are for grains of all orientations side by side.", "While one sign of carrier conducts, the coefficient depends on how the relaxation time changes with energy, and not on its length. The second set of values has scattering in proportion to the density of states, which in doped crystals missed measurements by more, nearly always falling short, and sometimes had the wrong sign.", "The highest power factor is sought among the dopings of 10¹⁷ to 10²¹ per cm³ that give the coefficient the carriers' own sign, and leave the Fermi level within 0.5 eV of the gap.", "Doping only moves the Fermi level in the static crystal's bands, which is crude at 10²¹ per cm³. Phonon drag and polarons are left out, and whether the crystal can be so doped or so heated isn't calculated.", "The remaining notes are on the crystal's structure and ground state.", "The gap in r²SCAN is typically 20 to 30% too narrow, by our tests."], "caution": "The crystal's structure or ground state is in some doubt; see the notes after the results.", "structure": {"cell": {"a": 9.696, "b": 3.186, "c": 11.295}, "sites": [["Sr", "4c", 0.2447, 0.25, 0.1537], ["Sc", "4c", 0.0697, 0.25, 0.39], ["Sc", "4c", 0.0787, 0.25, 0.8939], ["O", "4c", 0.0745, 0.25, 0.5737], ["O", "4c", 0.2925, 0.25, 0.8403], ["O", "4c", 0.3835, 0.25, 0.5205], ["O", "4c", 0.4782, 0.25, 0.2834]], "relaxed_in": "r²SCAN", "starting_structure": "a calculated one from the Alexandria database"}, "values": {"net_doping_per_cm3": [1e+18, 1e+19, 1e+20, 1e+21], "seebeck_coefficient_microvolt_per_K": {"300 K": [-478, -283, -114, -29], "600 K": [-571, -374, -187, -56], "900 K": [-625, -428, -236, -81]}, "seebeck_coefficient_with_scattering_by_density_of_states_microvolt_per_K": {"300 K": [-432, -239, -80, -13], "600 K": [-521, -324, -142, -26], "900 K": [-572, -374, -185, -40]}, "seebeck_coefficient_by_axis_microvolt_per_K": {"a": {"300 K": [-475, -280, -111, -24], "600 K": [-567, -370, -183, -48], "900 K": [-619, -421, -229, -71]}, "b": {"300 K": [-479, -284, -114, -32], "600 K": [-572, -375, -188, -61], "900 K": [-628, -430, -239, -89]}, "c": {"300 K": [-478, -283, -113, -25], "600 K": [-571, -374, -187, -49], "900 K": [-624, -426, -234, -70]}}, "conductivity_over_relaxation_time_1e18_per_ohm_m_s": {"300 K": [0.035, 0.34, 3.4, 30], "600 K": [0.033, 0.33, 3.3, 29], "900 K": [0.032, 0.32, 3.2, 28]}, "conductivity_over_relaxation_time_by_axis_1e18_per_ohm_m_s": {"a": {"300 K": [0.019, 0.19, 1.8, 14], "600 K": [0.018, 0.18, 1.7, 14], "900 K": [0.017, 0.17, 1.6, 13]}, "b": {"300 K": [0.057, 0.57, 5.6, 51], "600 K": [0.056, 0.56, 5.5, 50], "900 K": [0.054, 0.54, 5.4, 49]}, "c": {"300 K": [0.028, 0.28, 2.7, 24], "600 K": [0.027, 0.27, 2.6, 23], "900 K": [0.026, 0.26, 2.5, 21]}}, "fermi_level_above_the_conduction_band_bottom_eV": {"300 K": [-0.08, -0.01, 0.08, 0.37], "600 K": [-0.21, -0.09, 0.05, 0.36], "900 K": [-0.37, -0.19, 0.01, 0.35]}, "conductivity_mass_in_electron_masses": {"300 K": [0.82, 0.82, 0.84, 0.95], "600 K": [0.84, 0.84, 0.86, 0.97], "900 K": [0.87, 0.87, 0.88, 1.0]}, "seebeck_mass_in_electron_masses": {"300 K": [0.89, 0.89, 0.91, 0.95], "600 K": [0.91, 0.91, 0.92, 0.94], "900 K": [0.93, 0.93, 0.93, 0.95]}, "highest_power_factor_over_relaxation_time_1e10_W_per_m_K2_s": {"300 K": 4.4, "600 K": 12, "900 K": 22}, "doping_at_that_power_factor_per_cm3": {"300 K": 8e+19, "600 K": 2e+20, "900 K": 4e+20}, "seebeck_coefficient_at_that_power_factor_microvolt_per_K": {"300 K": -128, "600 K": -131, "900 K": -140}, "gap_of_these_bands_eV": 5.15}, "ground_state": {"method": "r²SCAN", "program": "our DFT code", "energy_above_hull_meV_per_atom": 0, "magnetic_order": "none"}, "notes_on_the_results": {"notes": ["The bands are r²SCAN's, corrected by a fit to HSE06's own levels at 38 k-points. Near the edges the fit misses a point that is left out of it by about 3 meV, on average.", "The bands have a gap of 5.15 eV, against a gap of 4.01 eV in r²SCAN with spin–orbit coupling.", "Within 0.3 eV of their bottom, the conduction bands have minima at Γ (one valley).", "The sums count the calculated bands' states within 1.2 eV of the band edges, with BoltzTraP2's limit on the Fermi function's argument (fd._FD_XMAX) set to 60. For the second set, our script finds the mean squared velocity at each energy in bins of 0.005 meV, on up to eight randomly shifted k-meshes.", "BoltzTraP2 interpolated the bands from 495 k-points that symmetry leaves distinct, and misses further points near the edges by about 1 meV. The crystal's lattice planes lie up to 11.3 Å apart, so each k-point near a band edge was put on a line of 16 across the zone, at right angles to those planes. As a check, the sums were repeated with lines of half as many, and with a Fourier series that is smoother from one line to the next, each time with other random shifts. That changes the given tables of Seebeck coefficients and conductivities by 3% or less, with a coefficient's size taken as at least 86 μV/K and at most 500.", "The remaining notes are on the crystal's structure and ground state.", "Only estimates put some other structures of this formula higher, so one may still be lower. They rest partly on a stored DFT result in ABINIT's r²SCAN, shifted by a fit to the scale of our DFT code's r²SCAN, and partly on a structure that a learned potential relaxed, and DFT didn't."]}, "run_times": {"this_property": ["Our DFT code, r²SCAN+SOC single point with band energies, 4 runs (28 atoms, 24 k-points): from 20 s (bands at 8 k-points) to 82 s (bands at 59 k-points) on 16 vCPUs (AMD EPYC), summing to 3.1 min.", "Gaussian-process model of a hybrid's correction to the bands, 3 runs: 2 s each on 4 vCPUs (AMD EPYC), summing to 6 s.", "Our DFT code, HSE06+SOC single point with band energies, 4 runs (28 atoms, 12 k-points, light settings): from 81 s (bands at 6 k-points) to 1.8 min (bands at 9 k-points) on 32 vCPUs (AMD EPYC), summing to 6.3 min.", "Our DFT code, r²SCAN+SOC single point with band energies, 6 runs (28 atoms, 24 k-points): from 67 s to 4.3 min (both of those: bands at 63 k-points) on 16 vCPUs (Intel Xeon), summing to 16 min.", "BoltzTraP2, band interpolation and Boltzmann transport, 3 runs (28 atoms, 28 bands): from 30 s (264 irreducible k-points) to 46 s (495 irreducible k-points) on 4 vCPUs (AMD EPYC), summing to 1.8 min.", "BoltzTraP2, band interpolation and search for valleys (28 atoms, 28 bands, 125 irreducible k-points): 3 s on 4 vCPUs (AMD EPYC).", "Together these used 8.6 vCPU-hours."]}}